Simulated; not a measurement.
{"material": "amorphous Ge₃₅Sb₂₁S₃₁Te₁₃", "nominal_atomic_percent": {"Ge": 35.0, "S": 31.0, "Sb": 21.0, "Te": 13.0}, "how_its_cells_were_made": "A learned potential (a NEP) cooled 6 melts of about 100 atoms (starting temperature 1200 K) at 0.7 K/ps, under 0.3 GPa, and another, PET-MAD, annealed them. VASP, in r²SCAN+rVV10 without spin, then relaxed each glass's atoms and volume at 0 K. The melts were cooled under a load, which was chosen to bring six trial glasses near their measured densities. So fast a quench leaves more disorder than a real glass has, and the composition may really crystallise or unmix.", "cell": "Number 5 of 6. One cell's values scatter about the glass's.", "atoms_in_the_cell": {"Ge": 34, "S": 30, "Sb": 20, "Te": 13}, "structure": {"method": "A learned potential's quench, last relaxed in r²SCAN+rVV10 by our DFT code.", "cubic_cell_side_angstrom": 13.905, "positions_angstrom": {"Ge": [[2.04, 0.62, 0.88], [5.85, 10.5, 3.24], [2.73, 4.63, 2.3], [1.25, 9.27, 10.29], [13.09, 6.46, 12.8], [7.44, 9.32, 4.82], [3.11, 1.93, 4.41], [2.1, 1.49, 7.96], [5.07, 2.26, 9.73], [3.46, 11.53, 6.65], [3.97, 0.54, 2.49], [11.76, 11.54, 11.38], [1.5, 3.1, 0.7], [1.7, 8.32, 3.73], [7.41, 4.15, 8.07], [10.7, 11.07, 0.76], [0.42, 12.46, 4.46], [0.64, 3.88, 10.41], [12.52, 1.26, 1.75], [9.1, 7.07, 12.49], [2.49, 8.6, 7.16], [11.07, 12.85, 7.98], [5.43, 5.72, 7.63], [0.22, 13.26, 1.99], [11.56, 9.33, 10.43], [7.32, 2.51, 4.78], [3.4, 10.01, 3.23], [7.46, 0.09, 1.09], [5.99, 12.99, 2.78], [7.14, 2.62, 1.02], [2.92, 8.05, 13.83], [9.59, 9.57, 7.62], [10.72, 2.07, 7.18], [9.7, 13.14, 1.62]], "S": [[10.83, 13.14, 10.16], [8.77, 3.54, 6.3], [13.16, 3.19, 0.77], [2.75, 11.94, 4.22], [4.44, 9.34, 6.46], [1.6, 6.85, 2.02], [9.32, 0.16, 7.44], [1.87, 0.69, 5.84], [12.84, 0.14, 7.3], [10.78, 0.81, 0.39], [2.42, 7.51, 9.08], [0.86, 8.23, 12.49], [13.14, 8.43, 9.22], [1.53, 3.48, 3.95], [8.5, 3.21, 2.93], [2.72, 10.22, 1.05], [7.15, 4.55, 11.59], [7.74, 10.5, 6.76], [9.92, 11.47, 12.62], [7.19, 2.12, 9.01], [11.41, 10.83, 7.13], [4.95, 2.48, 1.82], [6.29, 8.97, 1.63], [1.82, 7.05, 5.6], [1.4, 10.52, 7.27], [11.3, 8.1, 12.34], [4.24, 4.35, 9.38], [4.16, 0.71, 8.42], [13.62, 12.14, 12.37], [9.38, 9.53, 9.84]], "Sb": [[6.92, 9.84, 13.3], [10.16, 13.26, 4.24], [10.91, 2.86, 10.0], [12.63, 7.14, 5.89], [9.85, 8.59, 1.33], [2.0, 4.19, 8.08], [4.81, 11.8, 13.57], [8.84, 2.93, 12.34], [8.59, 5.81, 9.95], [13.42, 10.95, 0.71], [7.19, 6.66, 5.23], [7.35, 13.73, 5.01], [12.58, 7.59, 1.49], [4.96, 3.6, 5.42], [4.8, 2.03, 12.37], [0.42, 13.74, 9.26], [8.58, 5.82, 2.72], [4.8, 5.99, 3.69], [12.35, 5.4, 9.97], [13.27, 1.67, 11.2]], "Te": [[9.87, 9.68, 3.93], [2.23, 4.44, 12.41], [13.45, 9.86, 3.85], [6.78, 13.67, 12.41], [6.59, 7.57, 9.23], [10.23, 4.95, 13.76], [12.86, 4.61, 7.17], [4.56, 9.76, 11.68], [12.1, 5.65, 3.49], [10.0, 7.09, 7.07], [11.65, 1.77, 4.24], [6.16, 5.61, 1.22], [2.67, 0.18, 12.24]]}}, "density": {"method": "The volume that VASP's r²SCAN+rVV10 gave after the learned potential's quench.", "known_error": "It was about 4% under the measured density in 32 chalcogenide glasses and films.", "g_per_cm3": 4.65}, "thermal_conductivity": {"method": "Calculated by the harmonic theory of Allen and Feldman, in r²SCAN+rVV10 without spin, by our plane-wave PAW DFT code. That relaxed the cell's atoms again at its volume, to 0.003 eV/Å, and found its force constants by perturbation theory, at 300 eV and Γ. They were interpolated to 4×4×4 wavevectors. The long-ranged forces of the Born charges are left out in this cell, and the levels there are smeared by 0.05 eV. A mode's diffusivity sums its couplings to the others by the heat flux, and we gave that sum's delta function a Gaussian's standard deviation of 0.47 meV, which is four spacings of the lower half of the modes. The modes have Bose–Einstein statistics, and the structure is frozen at every temperature. Anharmonicity, the long free paths of sound waves, any electrons' heat and a film's interfaces are left out.", "known_error": "It usually reads low, and it failed its check on changes. For about 35 chalcogenide glasses and films at room temperature, it gave a median of about 0.75 of the measured value, and 0.6 to 1.15 for eight in ten. Most bulk selenides read about 0.7, as did Ge₂Sb₂Te₅, the best-measured film, while one laboratory's films and two Te-rich glasses mostly read high. It followed the changes among bulk Ge–Ga–Se glasses, but among like tellurides it did worse than assuming none. Other temperatures are unchecked, and many such glasses soften or crystallise below 600 K.", "at_300_k_w_per_m_k": 0.174, "along_x_y_and_z_at_300_k_w_per_m_k": [0.171, 0.163, 0.186], "by_temperature_w_per_m_k": {"100 K": 0.154, "150 K": 0.165, "200 K": 0.17, "250 K": 0.172, "300 K": 0.174, "400 K": 0.175, "500 K": 0.176, "600 K": 0.176}, "notes_on_the_results": {"cautions": ["Its response to a field was very uneven, or off by over 10% by the program's estimate, so it was run again without the field."]}}, "run_times": ["r²SCAN+rVV10 relaxation, perturbation theory with a field and Allen–Feldman sums in our DFT code (97 atoms): 725 s on 16 vCPUs (AMD EPYC).", "r²SCAN+rVV10 relaxation, perturbation theory and Allen–Feldman sums in our DFT code (97 atoms): 695 s on 16 vCPUs (AMD EPYC)."]}